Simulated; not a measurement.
{"formula": "RbPbCrCl6", "space_group": "P312", "property": "altermagnetism and spin splitting", "method": {"name": "r²SCAN+U+rVV10 (U = 1 eV on Cr)", "program": "dft", "known_error": "Its classing of a given order agreed with a second analysis for all 137 antiferromagnets in our tests, so it is as sure as the calculated order and structure."}, "notes": ["These values belong to the calculated collinear order, which may well not be the real one, and another order would have others.", "The values leave out spin–orbit coupling.", "The remaining notes are on the crystal's structure and ground state.", "In our tests on five chlorides and bromides, the gap in r²SCAN with a U was up to 1.5 eV too narrow.", "r²SCAN+U+rVV10 can choose the wrong magnetic order, or give one to a crystal that really has none."], "values": {"is_altermagnet": false, "largest_spin_moment_within_a_sphere_μB": 2.74}, "structure": {"cell": {"a": 6.954, "c": 6.675}, "sites": [["Rb", "1a", 0, 0, 0], ["Pb", "1d", "1/3", "2/3", 0.5], ["Cr", "1f", "2/3", "1/3", 0.5], ["Cl", "6l", 0.3952, 0.0551, 0.7093]], "relaxed_in": "r²SCAN+U+rVV10 (U = 1 eV on Cr)", "starting_structure": "a calculated one from the Alexandria database"}, "ground_state": {"method": "r²SCAN+U+rVV10", "program": "dft", "energy_above_hull_meV_per_atom": 75, "magnetic_order": "antiferromagnetic"}, "notes_on_the_results": {"notes": ["In the calculated order, spins are opposed in all of the Cr–Cr pairs at 6.68 Å and in 2/3 at 6.95 Å. The real crystal's pattern can be another.", "It isn't an altermagnet, since a translation takes one spin's atoms to the other's, which makes the two spins' bands the same at every k-point. None of the orders that were searched is one."]}}